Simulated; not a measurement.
{"formula": "GaCrTaO6", "space_group": "P4_2nm", "property": "magnetic ground state among collinear orders", "method": {"name": "r²SCAN+U (U = 1 eV on Cr)", "program": "dft", "known_error": "On oxides and halides with a U in our tests, it told rightly whether a magnet has a net moment or is an antiferromagnet in 158 of 184, missed measured ordered moments by 0.3 μB on average, and gave an order to 10 of 11 that really have none. Its competing phases and elements may have used any of our builds. Put on one zero, their energies agreed within 0.13 meV per atom in nine of ten, but about one magnetic run in fifty ended in another state."}, "notes": ["The moments are spins alone, and a site's is that within a sphere whose radius is about 0.4 of its atom's shortest bond.", "A label such as O3 counts that element's sites, in the structure's order.", "The values with spin–orbit coupling rest on a further run, with no atom moved and the spins started along c. All the others leave it out."], "caution": "Some of these results are doubtful; see the notes after them.", "structure": {"cell": {"a": 4.56, "c": 8.979}, "sites": [["Ga", "2a", 0, 0, 0], ["Cr", "2a", 0, 0, 0.3315], ["Ta", "2a", 0, 0, 0.6624], ["O", "4c", 0.1937, 0.1937, 0.1705], ["O", "4c", 0.1968, 0.1968, 0.4971], ["O", "4c", 0.2061, 0.2061, 0.8316]], "relaxed_in": "r²SCAN+U (U = 1 eV on Cr)", "starting_structure": "a calculated one from the Alexandria database"}, "values": {"magnetic_order": "ferromagnetic", "kind_of_order_is_decided_in_this_method": false, "net_moment_μB_per_formula_unit": 2.0, "magnetisation_T": 0.25, "site_moments_μB": {"Cr": 1.77, "O3": -0.06}, "with_spin_orbit": {"sizes_of_spin_moments_μB": {"Cr": 1.77}, "net_spin_moment_μB_per_formula_unit": 2.0}, "without_it_on_the_same_k_points": {"sizes_of_spin_moments_μB": {"Cr": 1.77}, "net_spin_moment_μB_per_formula_unit": 2.0}, "list_of_orders": [{"order": "parallel spins", "energy_meV_per_magnetic_atom": 0}, {"order": "spins opposed in all of the Cr–Cr pairs at 4.56 Å and half at 5.53 Å", "energy_meV_per_magnetic_atom": 0.9}, {"order": "spins opposed in none of the Cr–Cr pairs at 4.56 Å and half at 5.53 Å", "energy_meV_per_magnetic_atom": 1.6}, {"order": "spins opposed in half of the Cr–Cr pairs at 4.56 Å and half at 5.53 Å", "energy_meV_per_magnetic_atom": 2.6}]}, "ground_state": {"method": "r²SCAN+U", "program": "dft", "energy_above_hull_meV_per_atom": 58}, "notes_on_the_results": {"notes": ["By their coarse meshes of k-points, the list's energies can be several meV off.", "The magnetic order is undecided, since the lowest states are too close to rank with confidence. One of them has opposed spins and no net moment, and the values are for another.", "This is the lowest state found from 13 collinear starts. The list's distances and energies, per Cr, are from rougher runs with fewer k-points, on the structure relaxed from parallel spins. With the full k-points, and relaxed only where that promised a gain, the best other state lies 0.9 meV per Cr higher. The gap depends on the order: in r²SCAN+U and on the same k-points, another state, with opposed spins and no net moment, has a gap that is 0.32 eV wider. The list leaves out further states, from +3.2 up.", "The electrons with a U may settle in several states, and this is the lowest that a search found in this cell.", "In our tests on oxides of tetravalent or pentavalent Cr, so narrow a gap in r²SCAN with a U was typically a quarter of HSE06's. So it may be several times too narrow, though the only one that we could set against measurement was too wide."]}}